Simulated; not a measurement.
{"formula": "Sr2Pd5Cu5", "space_group": "Pmmm", "property": "electric field gradients and quadrupole couplings", "method": {"name": "r²SCAN", "program": "our DFT code", "known_error": "In our tests on 74 crystals, 83 quadrupole couplings of various elements lay typically 10% from the measured ones, and within 25% four times in five, though small ones can be far off."}, "notes": ["The gradients are for atoms at rest. Vzz is the tensor's principal value of largest size. A coupling is the size of eQVzz/h, for the isotope's tabulated quadrupole moment Q (Stone, IAEA, INDC(NDS)-0833, 2021). A site's number counts its element's sites in the structure's order."], "caution": "Some of these results are doubtful; see the notes after them.", "values": {"sites": {"Sr1": {"Vzz_1e21_V_per_m2": 3.69, "asymmetry": 0.64, "isotope": "87Sr", "quadrupole_coupling_size_MHz": 27.2, "highest_NQR_line_MHz": 4.38}, "Sr2": {"Vzz_1e21_V_per_m2": 3.88, "asymmetry": 0.02, "isotope": "87Sr", "quadrupole_coupling_size_MHz": 28.6, "highest_NQR_line_MHz": 4.76}, "Pd1": {"Vzz_1e21_V_per_m2": -9.49, "asymmetry": 0.25, "isotope": "105Pd", "quadrupole_coupling_size_MHz": 152, "highest_NQR_line_MHz": 44.9}, "Pd2": {"Vzz_1e21_V_per_m2": -10.6, "asymmetry": 0.34, "isotope": "105Pd", "quadrupole_coupling_size_MHz": 169, "highest_NQR_line_MHz": 49.5}, "Cu1": {"Vzz_1e21_V_per_m2": -5.32, "asymmetry": 0.17, "Vzz_axis": "along c", "isotope": "63Cu", "quadrupole_coupling_size_MHz": 28.3, "highest_NQR_line_MHz": 14.2}, "Cu2": {"Vzz_1e21_V_per_m2": -5.19, "asymmetry": 0.0, "Vzz_axis": "along a", "isotope": "63Cu", "quadrupole_coupling_size_MHz": 27.6, "highest_NQR_line_MHz": 13.8}, "Cu3": {"Vzz_1e21_V_per_m2": -5.42, "asymmetry": 0.17, "Vzz_axis": "along a", "isotope": "63Cu", "quadrupole_coupling_size_MHz": 28.8, "highest_NQR_line_MHz": 14.5}}}, "structure": {"cell": {"a": 4.04, "b": 5.518, "c": 9.186}, "sites": [["Sr", "1a", 0, 0, 0], ["Sr", "1g", 0, 0.5, 0.5], ["Pd", "1d", 0.5, 0, 0.5], ["Pd", "4v", 0.5, 0.2514, 0.2417], ["Cu", "1f", 0.5, 0.5, 0], ["Cu", "2q", 0, 0, 0.3317], ["Cu", "2r", 0, 0.5, 0.1535]], "relaxed_in": "r²SCAN", "starting_structure": "a guess, made by putting other elements into another crystal's structure, and relaxing or resizing it with learned potentials"}, "ground_state": {"method": "r²SCAN", "program": "our DFT code", "energy_above_hull_meV_per_atom": 0, "magnetic_order": "none"}, "notes_on_the_results": {"notes": ["By Löwdin's projections, Cu1's d orbitals hold 9.77 electrons, and dxy + dx²−y² − (dxz + dyz)/2 − dz² is +0.03, with z along the axis of Vzz; Cu2's d orbitals hold 9.77 electrons, and dxy + dx²−y² − (dxz + dyz)/2 − dz² is +0.04, with z along the axis of Vzz; Cu3's d orbitals hold 9.78 electrons, and dxy + dx²−y² − (dxz + dyz)/2 − dz² is +0.03, with z along the axis of Vzz. These counts move charge from anions to cations, so they compare only between sites with like neighbours, and to about 0.03 electron. A positive imbalance makes Vzz more positive, but uneven p orbitals, which aren't counted, often outweigh it.", "The gradient at Pd1 and Pd2 is what is left of large parts that cancel. In our repeats of gradients over 0.3 × 10²¹ V/m² that passed our other checks, our DFT code's and VASP's sizes differed by over a quarter at 3 of 36 sites of Pd and 12 of 55 of Pt.", "At Sr1, Sr2, Pd1 and Pd2, a coarser mesh of k-points may change the gradient by up to a quarter, or by 0.04 × 10²¹ V/m² where it is small.", "The remaining notes are on the crystal's structure and ground state.", "Learned potentials relaxed some other structures of this formula and put them higher, and DFT didn't calculate them, so one may still be lower."]}, "run_times": {"this_property": ["Our DFT code, r²SCAN single point with electric field gradients (12 atoms, 880 k-points): 43 s on 16 vCPUs (Intel Xeon).", "Our DFT code, r²SCAN single point with electric field gradients (12 atoms, 432 k-points): 28 s on 4 vCPUs (AMD EPYC).", "Our DFT code, r²SCAN single point (12 atoms, 432 k-points): 44 s on 4 vCPUs (AMD EPYC).", "Together these used 16 vCPU-minutes."]}}